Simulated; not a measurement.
{"formula": "YCuSe2", "space_group": "P2/m", "property": "self-trapping of a carrier as a small polaron", "of": {"carrier": "electron"}, "method": {"name": "r²SCAN supercell at one k-point, searched from several distortions in PBEsol, with the carrier's self-interaction avoided by taking its energy from an orbital of the distorted, neutral cell and its forces from a run with a twentieth of it", "program": "VASP 6.6.1, with our DFT code for the permittivities", "known_error": "In 34 cases in oxides and halides, of which only three were free holes, it agreed with measurement on whether a carrier traps itself."}, "notes": ["A starting distortion around a single atom was calculated for Y and Cu, and for no other element.", "Only a few of the crystal's bonds and sites were distorted, so a trap elsewhere isn't ruled out.", "The remaining notes are on the crystal's structure and ground state.", "r²SCAN puts Cu's and Ag's filled d levels too high, so such a compound's gap is typically 0.6 to 1.1 eV too narrow, and can close."], "caution": "Some of these results are doubtful; see the notes after them.", "structure": {"cell": {"a": 6.448, "b": 4.07, "c": 7.048, "beta": 91.22}, "sites": [["Y", "1a", 0, 0, 0], ["Y", "1f", 0, 0.5, 0.5], ["Cu", "2m", 0.3663, 0, 0.3397], ["Se", "2m", 0.2532, 0, 0.6718], ["Se", "2n", 0.2557, 0.5, 0.1711]], "relaxed_in": "r²SCAN", "starting_structure": "a calculated one from the Alexandria database"}, "values": {"trapping_energy_eV": 0.0}, "ground_state": {"method": "r²SCAN", "program": "our DFT code", "energy_above_hull_meV_per_atom": 7, "magnetic_order": "none"}, "notes_on_the_results": {"notes": ["The supercell has 48 atoms, and its images lie 9.5 Å apart. In that cell, at one mean-value k-point, away from Γ, VASP relaxed four starting distortions with PBEsol, in which none bound the electron, and then the likeliest of them with r²SCAN. In r²SCAN, at that k-point, the undistorted cell's lowest empty orbital is 70% on Y, 17% on Cu and 13% on Se, counting only what lies within spheres about the atoms, which would miss much of it if it is s-like.", "No self-trapped electron was found. From the likeliest starting structure it spread too far to count as localised in both functionals, even when the forces that it exerts on the atoms were artificially increased. So the trapping energy is given as 0. A large polaron, wider than the cell, isn't ruled out.", "Another form of this crystal is 4 meV per atom lower, so this one may be unstable to a distortion that this supercell can't hold."]}, "run_times": {"this_property": ["Our DFT code, r²SCAN single point (8 atoms, 48 k-points): 9 s on 4 vCPUs (Intel Xeon).", "Our DFT code, r²SCAN DFPT Γ-point phonons, permittivity and Born charges with their ground state (8 atoms, 128 k-points, 432-point k-mesh for the density and further k-points of its own for the field's response): 4.1 min on 16 vCPUs (Intel Xeon)."]}}